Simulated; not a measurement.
{"formula": "RuIn3", "space_group": "P4_2/mnm", "property": "band gap", "method": {"name": "HSE06, without phonons or spin–orbit coupling, but for the values that name the coupling", "program": "dft", "known_error": "In our tests on 13 compounds of Ru, Rh or Os without moments, to which it gave under 2.3 eV, HSE06's gap was always wider than the measured one, by 0.35 eV on average."}, "notes": ["HSE06's band edges were sought on its k-mesh, at points where the ground state's bands lie at or near their edges, and where its own levels pointed to a narrower gap. So a place that symmetry doesn't fix is usually taken from those bands, and is only rough.", "Coordinates of k are in the reciprocal axes of the conventional cell."], "values": {"band_gap_eV": 0.56, "gap_type": "indirect", "valence_top_at": "near k = (0.46, 0.42, 0.5)", "conduction_bottom_at": "near k = (0, 0, 0.4)", "least_direct_gap_eV": 1.08, "least_direct_gap_at": "near k = (0.36, 0, 0.25)", "band_gap_with_spin_orbit_eV": 0.56}, "structure": {"cell": {"a": 7.022, "c": 7.298}, "sites": [["Ru", "4f", 0.156, 0.156, 0], ["In", "4c", 0, 0.5, 0], ["In", "8j", 0.3448, 0.3448, 0.2636]], "relaxed_in": "r²SCAN", "starting_structure": "a calculated one from the Materials Project"}, "ground_state": {"method": "r²SCAN", "program": "dft", "energy_above_hull_meV_per_atom": 0, "band_gap_eV": 0.39, "magnetic_order": "none"}, "notes_on_the_results": {"notes": ["Spin–orbit coupling doesn't change the gap in r²SCAN on this structure, and so is taken not to change HSE06's.", "The remaining notes are on the crystal's structure and ground state.", "The crystal's relaxation began in space group P-4n2 with 16 atoms in the primitive cell, and ended within 0.03 Å of the higher symmetry of space group P4_2/mnm."]}, "run_times": {"this_property": ["HSE06 single point with band energies (16 atoms, 54 k-points, bands at 7 k-points): 2.6 min on 16 vCPUs (AMD EPYC).", "r²SCAN+SOC single point with band energies (16 atoms, 48 k-points, with a search for the band edges): 7.3 min on 16 vCPUs (AMD EPYC).", "Together these used 2.6 vCPU-hours.", "Of these, the runs added for a study of the band edges with spin–orbit coupling used 1.9 vCPU-hours."]}}